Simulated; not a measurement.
{"formula": "Ag2ZnF6", "space_group": "P2_1/c", "property": "refractive index and optical absorption", "method": {"name": "r²SCAN by independent particles, moved to HSE06's gap, without excitons, local fields, phonons or spin–orbit coupling", "program": "dft", "known_error": "We have no test on magnets, and in our tests on 54 other crystals with direct gaps over 1.2 eV, it missed the refractive index measured below the gap by 3% on average."}, "notes": ["The onsets share the error of HSE06's gap. We have no test on such magnets, and in our tests on 44 magnetic insulators of 3d metals HSE06 missed the measured gap by 0.7 eV on average.", "The remaining notes are on the crystal's structure and ground state.", "r²SCAN can choose the wrong magnetic order, or give one to a crystal that really has none."], "caution": "Some of these results are doubtful; see the notes after them.", "values": {"refractive_index_at_long_wavelengths": 1.83, "electronic_permittivity": 3.34, "refractive_index_at_589_nm": 2.01, "refractive_index_at_589_nm_by_polarisation": {"at 53° from c": 1.67, "along b": 2.0, "at 25° from a": 2.31}, "birefringence_at_long_wavelengths": 0.439, "birefringence_at_589_nm": 0.64, "abbe_number": 3.8, "onset_of_direct_absorption_at_1_per_μm_eV": 2.84, "onset_above_band_gap_eV": 0.01, "onset_of_direct_absorption_at_10_per_μm_eV": 2.87, "direct_absorption_at_589_nm_per_μm": 0, "efficiency_of_an_ideal_solar_cell_0.5_μm_thick_by_direct_absorption_percent": 6.5}, "structure": {"cell": {"a": 5.507, "b": 5.167, "c": 10.424, "beta": 118.04}, "sites": [["Ag", "4e", 0.3049, 0.0658, 0.8128], ["Zn", "2a", 0, 0, 0], ["F", "4e", 0.0221, 0.2398, 0.363], ["F", "4e", 0.262, 0.695, 0.4555], ["F", "4e", 0.3526, 0.1478, 0.1827]], "relaxed_in": "r²SCAN", "starting_structure": "a calculated one from the Alexandria database"}, "ground_state": {"method": "r²SCAN", "program": "dft", "energy_above_hull_meV_per_atom": 70, "magnetic_order": "antiferromagnetic"}, "notes_on_the_results": {"notes": ["Every transition is moved up by 1.81 eV, which makes the least direct gap 2.84 eV, as in HSE06. That is also its band gap, to within 0.02 eV.", "The transition across r²SCAN's least direct gap is weak: its Kane energy 2|p|²/m is 0.03 eV, as a mean over polarisations. Several states lie at each end, and the Kane energy is summed over those at one end. No transition at that point up to 3.0 eV higher has a mean Kane energy of 1 eV. But absorption is strong just above that gap, so the transition across the least direct gap doesn't describe the edge.", "The polarisations' onsets lie close together: their spread, from where one reaches 1 per μm to where all do, is 0.01 eV.", "Up to 10 eV, the mean ε₂, smoothed by 0.1 eV, has 5 peaks, of which the lowest in energy and the most prominent are 5.9 at 3.2 eV, 2.2 at 4.1 eV, 1.8 at 5.5 eV and 1.7 at 6.2 eV.", "Sunlight (AM1.5G) offers 2.8 mA/cm² above the band gap of 2.83 eV, of which a film 500 nm thick on a mirror, with no reflection at its front, absorbs 2.8. With only the radiative loss of a perfect absorber with that gap, a film's efficiency would be 6.5%. That is as uncertain as the absorption near the edge.", "The shift exceeds the gap that it corrects, so the strength of the absorption near the edge is uncertain. Where that absorption is strong, the index is uncertain too, even at long wavelengths. In a magnet one shift for all transitions is crude, and those within an ion's own shell, which colour many such crystals, are missing.", "The remaining notes are on the crystal's structure and ground state.", "Without a U, the gap in r²SCAN of a compound with moments on an open d shell can be several times too narrow."]}, "run_times": {"this_property": ["HSE06 single point with band energies (36 atoms, 16 k-points, bands at 6 k-points, spin-polarised): 74 s on 32 vCPUs (AMD EPYC).", "r²SCAN single point with independent-particle optics (36 atoms, 80 k-points, 295 bands, k·p interpolation between the k-points, spin-polarised): 2.3 min on 16 vCPUs (AMD EPYC).", "r²SCAN single point with independent-particle optics (36 atoms, 80 k-points, 1 k-point for the optics, 47 empty bands, spin-polarised): 92 s on 16 vCPUs (AMD EPYC).", "Together these used 1.7 vCPU-hours."]}}